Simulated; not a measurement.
{"formula": "SrCaNp2O8", "space_group": "C2/m", "property": "electric field gradients and quadrupole couplings", "method": {"name": "r²SCAN+U (U = 1 eV on Np)", "program": "dft", "known_error": "In our tests on 74 crystals, none a known magnet or with a U, 83 quadrupole couplings lay typically 10% from the measured ones, but small ones can be far off, and in four salts with nearly degenerate d orbitals Fe's Mössbauer splittings were mostly 1.6 to 3 times too large."}, "notes": ["The gradients are for atoms at rest. Vzz is the tensor's principal value of largest size. A coupling is the size of eQVzz/h, for the isotope's tabulated quadrupole moment Q (Stone, IAEA, INDC(NDS)-0833, 2021). A site's number counts its element's sites in the structure's order.", "Spin–orbit coupling is left out, which can move the gradients at and beside Np. In our tests it moved some heavy elements' by next to nothing, and Bi's in Bi₂Se₃ by over half.", "The gradients are those of the magnetic state, whose order, uneven filling of the orbitals or slight distortion can give a site a gradient or an asymmetry that the structure's symmetry forbids. Where it makes a site's atoms differ, the largest is given. An NQR line leaves out the hyperfine field of that order, which would split it.", "The remaining notes are on the crystal's structure and ground state.", "The ground state's moments on neptunium are the spins alone, without the orbital moments that spin–orbit coupling brings. The real moments on neptunium, and their order, may be quite different, or they may vanish.", "With spin–orbit coupling a gap in r²SCAN+U is usually too narrow, so it needn't be nearer the real one than the gap without.", "r²SCAN+U can choose the wrong magnetic order, or give one to a crystal that really has none."], "caution": "Some of these results are doubtful; see the notes after them.", "values": {"sites": {"Sr": {"Vzz_1e21_V_per_m2": -4.29, "asymmetry": 0.67, "isotope": "87Sr", "quadrupole_coupling_size_MHz": 31.6, "highest_NQR_line_MHz": 5.08}, "Ca": {"Vzz_1e21_V_per_m2": -2.53, "asymmetry": 0.42, "isotope": "43Ca", "quadrupole_coupling_size_MHz": 2.49, "highest_NQR_line_MHz": 0.524}, "Np": {"Vzz_1e21_V_per_m2": null}, "O1": {"Vzz_1e21_V_per_m2": 3.15, "asymmetry": 0.9, "Vzz_axis": "towards a neighbouring Np", "isotope": "17O", "quadrupole_coupling_size_MHz": 1.95, "highest_NQR_line_MHz": 0.524}, "O2": {"Vzz_1e21_V_per_m2": 3.91, "asymmetry": 0.5, "Vzz_axis": "towards a neighbouring Np", "isotope": "17O", "quadrupole_coupling_size_MHz": 2.42, "highest_NQR_line_MHz": 0.694}, "O3": {"Vzz_1e21_V_per_m2": 4.06, "asymmetry": 0.42, "Vzz_axis": "towards a neighbouring Np", "isotope": "17O", "quadrupole_coupling_size_MHz": 2.52, "highest_NQR_line_MHz": 0.731}, "O4": {"Vzz_1e21_V_per_m2": 3.2, "asymmetry": 0.88, "Vzz_axis": "towards a neighbouring Np", "isotope": "17O", "quadrupole_coupling_size_MHz": 1.98, "highest_NQR_line_MHz": 0.534}}}, "structure": {"cell": {"a": 6.404, "b": 4.185, "c": 12.056, "beta": 99.01}, "sites": [["Sr", "2a", 0, 0, 0], ["Ca", "2d", 0, 0.5, 0.5], ["Np", "4i", 0.251, 0, 0.7424], ["O", "4i", 0.058, 0, 0.2169], ["O", "4i", 0.1828, 0, 0.5796], ["O", "4i", 0.3215, 0, 0.9062], ["O", "4i", 0.4384, 0, 0.2993]], "relaxed_in": "r²SCAN+U (U = 1 eV on Np)", "starting_structure": "a calculated one, made by putting other elements into a structure from the Materials Project or the Crystallography Open Database and relaxing it with the learned potential PET-OMat"}, "ground_state": {"method": "r²SCAN+U", "program": "dft", "energy_above_hull_meV_per_atom": 48, "magnetic_order": "antiferromagnetic", "kind_of_order_is_decided_in_this_method": false}, "notes_on_the_results": {"notes": ["In 10²¹ V/m², Vzz comes out as −47.1 (asymmetry 0.09) at Np. That isn't given as a value, since the f shell may be partly filled, and this calculation can't be relied on for which of its orbitals are filled.", "By Löwdin's projections, O2's p orbital along the axis of Vzz holds 1.48 electrons, and the two across it 1.63 each on average; O3's p orbital along the axis of Vzz holds 1.47 electrons, and the two across it 1.63 each on average; O4's p orbital along the axis of Vzz holds 1.51 electrons, and the two across it 1.62 each on average. These counts move charge from anions to cations, so they compare only between sites with like neighbours, and to about 0.03 electron. In our tests an imbalance of under 0.2 electron followed the gradient poorly.", "Where the asymmetry is near 1, Vzz's sign and axis say little.", "The remaining notes are on the crystal's structure and ground state.", "The crystal's relaxation began in space group R-3m with 12 atoms in the primitive cell, and didn't keep that symmetry.", "The magnetic order is undecided, since the lowest states are too close to rank with confidence.", "The electrons with a U may settle in several states, and this is the lowest that a search found in this cell. An order of f orbitals can distort a crystal far more here than it really does."]}, "run_times": {"this_property": ["r²SCAN+U single point with electric field gradients (12 atoms, 300 k-points, spin-polarised): 34 s on 16 vCPUs (AMD EPYC).", "r²SCAN+U single point (12 atoms, 300 k-points, spin-polarised): 42 s on 16 vCPUs (AMD EPYC).", "Together these used 20 vCPU-minutes."]}}